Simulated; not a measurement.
{"formula": "MnSe", "space_group": "P6_3mc", "property": "magnetic ground state among collinear orders", "method": {"name": "r²SCAN", "program": "dft", "known_error": "On insulators without a U in our tests, it told rightly whether a magnet has a net moment or is an antiferromagnet in 124 of 135, missed measured ordered moments by 0.4 μB on average, and gave an order to 9 of 22 that really have none."}, "notes": ["The moments are spins alone, and a site's is that within a sphere whose radius is about 0.4 of its atom's shortest bond."], "caution": "Some of these results are doubtful; see the notes after them.", "values": {"magnetic_order": "antiferromagnetic", "kind_of_order_is_decided_in_this_method": true, "net_moment_μB_per_formula_unit": 0.0, "site_moments_μB": {"Mn": [4.26, -4.26]}, "list_of_orders": [{"order": "the ground state's order (spins opposed in 2/3 of the Mn–Mn pairs at 4.17 Å and 2/3 at 4.20 Å)", "energy_meV_per_magnetic_atom": -111}, {"order": "spins opposed in half of the Mn–Mn pairs at 4.17 Å and 2/3 at 4.20 Å", "energy_meV_per_magnetic_atom": -99}, {"order": "spins opposed in 1/3 of the Mn–Mn pairs at 4.17 Å and 2/3 at 4.20 Å", "energy_meV_per_magnetic_atom": -87}, {"order": "spins opposed in all of the Mn–Mn pairs at 4.17 Å and none at 4.20 Å", "energy_meV_per_magnetic_atom": -76}, {"order": "parallel spins", "energy_meV_per_magnetic_atom": 0}]}, "structure": {"cell": {"a": 4.132, "c": 6.769}, "sites": [["Mn", "2b", "1/3", "2/3", 0], ["Se", "2b", "1/3", "2/3", 0.3745]], "relaxed_in": "r²SCAN", "starting_structure": "a measured one from the Crystallography Open Database"}, "measured": ["The measured magnetic order is antiferromagnetic, down to 2 K, by SQUID magnetometry, on a superlattice of 50 nm MnSe and 10 nm CdSe layers (Grzybowski et al., arXiv:2611.09509, 2026).", "A real order can be non-collinear, or repeat over a longer distance than any of the few arrangements that are calculated."], "ground_state": {"method": "r²SCAN", "program": "dft", "energy_above_hull_meV_per_atom": 0}, "notes_on_the_results": {"notes": ["By their coarse meshes of k-points, the list's energies can be several meV off.", "Spins are opposed in 2/3 of the Mn–Mn pairs at 4.14 Å and in none at 5.85 Å. The spins form alternating (110) layers, 2.1 Å apart.", "This is the lowest state found from six collinear starts. The list's distances and energies, per Mn, are from rougher runs with fewer k-points, on the structure relaxed from parallel spins. With the two compared states relaxed and with the full k-points, this state lies 123 meV per Mn below parallel spins. The list leaves out further states, from −43 up.", "In its magnetic order, a distortion strains the crystal by up to 0.5%, which is averaged out in the structure that is given.", "Without a U, the gap in r²SCAN of a compound with moments on an open d shell can be several times too narrow."]}}